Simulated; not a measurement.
{"series": "P on La's site in different crystals", "what_changes": "the host, in order of its band gap", "about": "These values are gathered from the members' own records, and the series may have further members that aren't given here. A pair of members is compared in the methods that have both. The methods disagree on it if two put it in opposite orders, each by more than any stated margin, and it's otherwise too close to tell if one is within that margin. Signs are counted likewise. A percentage is null where the mean size is within the margin. Agreement between methods doesn't show that they're right.", "quantities": [{"quantity": "the donor level, at which it stops being positive, in eV below the conduction-band bottom", "methods_and_checks": ["Each member is one guest atom in a supercell at one k-point, corrected for the cell's size, and usually by a larger cell in r²SCAN, which in narrow gaps has four. With VASP its structures were searched for in PBEsol and relaxed in r²SCAN, with rVV10 where that is named. The hybrids HSE06 and DD-RSH-CAM, in our DFT code, start mainly from those and from each other's, and r²SCAN's levels are set against HSE06's band edges, so the three aren't independent. Spin–orbit coupling is left out. Where an element has several sites, members may be on different ones. A value that isn't settled is left out, and the members' own records have further doubts. On 104 measured levels r²SCAN was 14% of the gap off on average, which passed our mark. It missed on 3d metals on a site and in Ge. On 105 measured levels HSE06 was 13% of the gap off on average, which passed our mark. It missed on 3d metals on a site, on interstitials and in Ge. On 98 measured levels DD-RSH-CAM was 16% of the gap off on average, which passed our mark. It missed on 3d metals on a site, on interstitials, in Ge, on single acceptors, on interstitial hydrogen and on 3d metals. The tests of the method as it's run here weren't blind: the calculation, and our rules for which values count, were refined after results on those cases had been seen, though nothing was fitted to them. In earlier blind tests against measurement, all three passed our mark on hydrogen and missed it on single donors, and r²SCAN passed it on 3d metals and missed it on single acceptors. A level in the gap is never negative, so the tally of signs says nothing here."], "members": [{"member": "La2O3 (Ia-3)", "note": "It is (+2/0) in each method.", "r²SCAN": 1.64, "HSE06": 1.57, "DD-RSH-CAM": 1.77}, {"member": "La2O3 (P-3m1)", "note": "It is (+2/0) in each method.", "r²SCAN": 1.58, "HSE06": 1.46, "DD-RSH-CAM": 1.61}, {"member": "LaAlO3 (R-3c)", "note": "It is (+2/0) in each method.", "r²SCAN": 3.09, "HSE06": 3.09, "DD-RSH-CAM": 3.2}], "agreement": {"margin": 0.05, "all methods": {"on_each_member's_sign": {"agree": 3, "disagree": 0}, "on_each_pair's_order": {"agree": 3, "disagree": 0}}, "HSE06 against r²SCAN": {"on_each_member's_sign": {"agree": 3, "disagree": 0}, "on_each_pair's_order": {"agree": 3, "disagree": 0}, "mean_difference": -0.0633, "mean_absolute_difference_as_percent_of_the_mean_size": 3.0, "mean_absolute_difference_in_changes_between_members_as_percent_of_their_mean_size": 7.9}, "DD-RSH-CAM against r²SCAN": {"on_each_member's_sign": {"agree": 3, "disagree": 0}, "on_each_pair's_order": {"agree": 3, "disagree": 0}, "mean_difference": 0.09, "mean_absolute_difference_as_percent_of_the_mean_size": 4.3, "mean_absolute_difference_in_changes_between_members_as_percent_of_their_mean_size": 6.6}}}, {"quantity": "formation energy from the elements at 0 K, with the Fermi level in mid-gap, in eV", "methods_and_checks": ["The guest comes from its element at 0 K, and any atom that it replaces returns to its own, so no compound limits their chemical potentials. The Fermi level is in the middle of HSE06's gap, and each method has its own lowest charge there. The elements have r²SCAN's structures and magnetic orders in each method, but for weak moments and moves worth under 0.05 eV, and any change that r²SCAN found in a larger supercell is added in each. Unless it's noted otherwise, the r²SCAN and rev-vdW-DF2 values are VASP's, shifted by our DFT code's difference from it on single points in r²SCAN. The HSE06 value comes from the same code and supercells as its levels, with no dispersion forces. The rev-vdW-DF2 value comes from single points in VASP on r²SCAN's structures and spins, at each charge within 0.5 eV of the lowest in r²SCAN. HSE06's and rev-vdW-DF2's formation energies haven't been checked against measurements."], "members": [{"member": "La2O3 (Ia-3)", "note": "HSE06's value rests on elemental La, and a hybrid is poorly suited to a metal with partly filled d bands.", "r²SCAN": 4.08, "HSE06": 3.61, "rev-vdW-DF2": 4.65}, {"member": "La2O3 (P-3m1)", "note": "HSE06's value rests on elemental La, and a hybrid is poorly suited to a metal with partly filled d bands.", "r²SCAN": 3.12, "HSE06": 2.68, "rev-vdW-DF2": 3.7}, {"member": "LaAlO3 (R-3c)", "note": "HSE06's value rests on elemental La, and a hybrid is poorly suited to a metal with partly filled d bands.", "r²SCAN": 7.84, "HSE06": 7.44, "rev-vdW-DF2": 7.46}], "agreement": {"margin": 0.1, "all methods": {"on_each_member's_sign": {"agree": 3, "disagree": 0}, "on_each_pair's_order": {"agree": 3, "disagree": 0}}, "HSE06 against r²SCAN": {"on_each_member's_sign": {"agree": 3, "disagree": 0}, "on_each_pair's_order": {"agree": 3, "disagree": 0}, "mean_difference": -0.437, "mean_absolute_difference_as_percent_of_the_mean_size": 8.7, "mean_absolute_difference_in_changes_between_members_as_percent_of_their_mean_size": 1.5}, "rev-vdW-DF2 against r²SCAN": {"on_each_member's_sign": {"agree": 3, "disagree": 0}, "on_each_pair's_order": {"agree": 3, "disagree": 0}, "mean_difference": 0.257, "mean_absolute_difference_as_percent_of_the_mean_size": 10.2, "mean_absolute_difference_in_changes_between_members_as_percent_of_their_mean_size": 20.3}}}]}